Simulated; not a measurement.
{"step": "Si• + NH₃ → Si–NH₂ + H", "site": "a dangling bond on Si, backed by two Si and one O", "place": "0.6 Å into the Si from interface 1, the upper (001) face of Si under Al₂O₃", "stack": "Al₂O₃ on Si(001)", "series": ["a molecule that passivates one dangling bond and frees an H atom (at H114, a dangling bond on Si, backed by two Si and one O) in a stack of Al₂O₃ on Si(001), by the molecule", "the step X• + NH₃ → X–NH₂ + H (X is the site's own atom), at the dangling bonds in a stack of Al₂O₃ on Si(001)"], "model": "The clean cell has 255 atoms and is 10.9 × 10.9 Å in the plane. It repeats 17 Å of Si and 15 Å of amorphous Al₂O₃, with no vacuum. The cell is a periodic stack of 17 Å of Si(001), at its own r²SCAN lattice in the plane, and 15 Å of amorphous Al₂O₃, of about 3.2 g/cm³. The channel's two faces have 24 Si–O and 4 Si–H bonds, and 2 Si–Si between their own atoms. The film has just enough oxygen to close every shell. The learned potentials NEP89 and PET-MAD melted the film and cooled it over about 110 ps, with restraints that kept the faces' chosen bonds, the layers and a small dipole, and kept it from crystallising. It was chosen from several such quenches for a clean gap and a weak field in the channel, in r²SCAN. r²SCAN made and undid 12 defects in it, to let it settle, and relaxed its atoms and its period. A real interface has many local structures, and this is only one model. The disorder of so small a cell leaves a built-in field of about 0.7 V/nm in the film, in HSE06, which shifts its levels with depth.", "method": "Plane-wave PAW DFT in our DFT code, with waves that fade out about a cutoff of 510 eV and end at 561, the one k-point (¼, ¼, ¼) and 0.01 eV of Gaussian smearing. A model of springs sketched routes for this step, with its possible partners and the sides from which they meet. PET-MAD and another learned potential followed those, and proposed 6 routes. The meta-GGA r²SCAN took a single point at each one's top, and relaxed the ends of each, with all atoms free in a fixed lattice. It ran a climbing-image nudged elastic band of five inner images on 2 of them, and the one with about the lowest top is given, with a preference for the named bonds and for low ends. The screened hybrid HSE06 then relaxed that route's ends and band again. The values in the double range-separated hybrid HISS and the long-range corrected hybrid LC-ωPBE are single points on HSE06's structures. The values in r²SCAN+rVV10 and the GGA RPBE are single points on r²SCAN's structures. The periodic images of each stage's fitted dipole are removed by this study's own model of layered dielectrics. Every functional's start, top and end were solved with a search for lower electronic states. This is one step at one site of one model, and another mechanism can be lower. The energies have no vibrations, tunnelling or temperature.", "known_errors": "Against 10 measured activation energies of H₂'s reaction with dangling bonds and of the H's loss, with zero-point terms, HSE06 was 0.35 eV off on average (16% of their size). That missed our marks, but beat predicting no change between like cases. The others' mean misses were: HISS 0.36 eV (17%), r²SCAN 0.39 eV (18%). At the Si and Ge of a channel, its barriers counted from H₂ in the gas were on average 0.33 eV too low (21%), and its energies to free an H atom 0.48 eV too high (18%). Some of the measured barriers count from H₂ dissolved in the oxide, which could move that first error by 0.1 eV (6%) either way. Those are all in Si, SiGe, SiC or SiO₂, and no other material's, passivant's or step's energy was checked. In 162 cases drawn at random, a wider search from another seed found a top over 0.1 eV lower in r²SCAN for 11, by up to 1.05 eV (65% of its barrier). In 124 cases, VASP's r²SCAN barrier on the same structures differed by 0.01 eV on average (0.9%). A site alone was relaxed once from the clean stack's structure, with no search for lower forms. ", "notes": ["In HSE06 and r²SCAN the step between the relaxed ends differs from its name, as Si103–N256 is bonded at both ends.", "In HSE06 and r²SCAN the H that is given off ends bonded to Si90, and not as a free atom.", "The two paths differ in whether Al132–O186 changes, so some of the functionals' spread may come from that.", "In HSE06, HISS, LC-ωPBE, r²SCAN, r²SCAN+rVV10 and RPBE the start has an electron in the stack's own bands, or on atoms further from the site. Its energy then may depend on this thin cell, so no barrier or reaction energy uses it."], "conventions": "The reaction energy is the end's less the start's. Each is this route's own local minimum, with the reactants or the products side by side, and their lowest form can lie well under it. Atoms keep their numbers in the clean stack, but for added ones and the site's own H, which follow those, and z runs across the layers. Each near atom is given in one periodic image, so a bond may cross the cell's edge. An IAO charge is an atom's charge in our DFT code's intrinsic atomic orbitals.", "bonds_in_HSE06": {"broken": ["N256–H259"], "formed": ["Si90–H259"]}, "reverse_barrier_eV": {"HSE06": 0.26, "HISS": 0.39, "LC-ωPBE": 0.48, "r²SCAN": 0.26, "r²SCAN+rVV10": 0.26, "RPBE": 0.11}, "eV over the neutral dangling bond alone and NH₃ in the gas": {"top": {"HSE06": 0.73, "HISS": 0.8, "LC-ωPBE": 0.9, "r²SCAN": 0.47, "r²SCAN+rVV10": 0.21, "RPBE": 1.19}, "end": {"HSE06": 0.47, "HISS": 0.41, "LC-ωPBE": 0.42, "r²SCAN": 0.2, "r²SCAN+rVV10": -0.04, "RPBE": 1.08}}, "paths": {"HSE06": {"distance_along_it_angstrom": [0.0, 0.5, 0.98, 1.51, 1.94, 2.36, 2.75], "uncorrected_energy_eV": [0.0, 0.03, 0.22, 1.36, 1.18, 1.1, 1.09], "lengths_angstrom": {"Si90–H259": [2.96, 2.79, 2.44, 1.81, 1.58, 1.56, 1.55], "Si103–N256": [1.86, 1.87, 1.91, 1.77, 1.71, 1.7, 1.7], "N256–H259": [1.02, 1.02, 1.04, 1.58, 2.08, 2.31, 2.44]}}, "r²SCAN": {"distance_along_it_angstrom": [0.0, 0.48, 1.11, 1.64, 2.13, 2.55, 2.96], "uncorrected_energy_eV": [0.0, 0.01, 0.2, 1.22, 1.04, 0.96, 0.94], "lengths_angstrom": {"Si90–H259": [2.95, 2.84, 2.45, 1.82, 1.57, 1.56, 1.56], "Si103–N256": [1.86, 1.87, 1.91, 1.78, 1.71, 1.7, 1.7], "Al132–O186": [2.43, 2.22, 2.21, 2.15, 2.2, 2.16, 2.1], "N256–H259": [1.02, 1.02, 1.04, 1.56, 2.09, 2.33, 2.46]}}}, "hydrogen's_vibrations_in_r²SCAN": {"moving_atoms_with_all_others_held": ["H259"], "harmonic_modes_per_cm": {"start": [979, 1142, 3284], "top": ["896i", 814, 859], "end": [469, 582, 1757]}, "zero_point_energy_to_add_eV": {"barrier": {"H": -0.231, "D": -0.164}, "reverse_barrier": {"H": -0.07, "D": -0.05}, "reaction_energy": {"H": -0.161, "D": -0.114}}}, "rates": {"about": "Estimates as (kT/h) exp(−barrier/kT), with any zero-point term above, and with no entropy or tunnelling. They are for atoms that already lie as at that end, so the supply of a reactant isn't in them. A barrier under 0.15 eV has none, nor has a path with no top between its ends, or an end that is held or that lies over a dip. The isotope ratio is from the harmonic partition functions of the modes above. An error of 0.1 eV is a factor of 18 at 125 °C, and of 6 at 400 °C.", "reverse at 125 °C": {"log10_per_second": {"HSE06": 10.5, "HISS": 8.9, "LC-ωPBE": 7.7, "r²SCAN": 10.5, "r²SCAN+rVV10": 10.5}, "spread_in_decades": 2.8, "rate_over_that_with_D_for_every_moving_H": 2.1}, "reverse at 400 °C": {"log10_per_second": {"HSE06": 11.7, "HISS": 10.8, "LC-ωPBE": 10.1, "r²SCAN": 11.7, "r²SCAN+rVV10": 11.7}, "spread_in_decades": 1.6, "rate_over_that_with_D_for_every_moving_H": 1.7}}, "electrons_in_HSE06": {"gap of Si, eV": 1.13, "start": {"iao_charges": {"N256": -0.71, "H257": 0.33, "H258": 0.33, "H259": 0.32, "Si103": 0.87}, "hirshfeld_spins": {"Si98": 0.04, "Si97": 0.04, "Si82": 0.03, "Si81": 0.03}}, "top": {"iao_charges": {"N256": -0.8, "H257": 0.32, "H258": 0.3, "H259": 0.06, "Si103": 0.92}, "hirshfeld_spins": {"H259": 0.14, "Si82": 0.13, "N256": 0.12, "Si90": 0.11}, "localised orbitals over the valence edge of Si": [{"eV": 0.62, "spin": "up", "filling": 1.0, "largest_shares": {"H259": 0.16, "Si82": 0.14, "Si98": 0.08, "N256": 0.08}}]}, "end": {"iao_charges": {"N256": -0.9, "H257": 0.3, "H258": 0.29, "H259": -0.06, "Si103": 0.95}, "hirshfeld_spins": {"Si82": 0.23, "Si98": 0.13, "H259": 0.12, "Si90": 0.11}, "localised orbitals over the valence edge of Si": [{"eV": 0.97, "spin": "down", "filling": 0.0, "largest_shares": {"Si82": 0.19, "H259": 0.12, "Si98": 0.11, "Si90": 0.08}}]}}, "ends_in_HSE06": {"start": [{"atom": "N256", "bonds_angstrom": {"H258": 1.018, "H259": 1.02, "H257": 1.075, "Si103": 1.86}, "bond_angles_degrees": [105.2, 106.2, 107.4, 109.0, 114.3, 114.4]}, {"atom": "H257", "bonds_angstrom": {"N256": 1.075}}, {"atom": "H258", "bonds_angstrom": {"N256": 1.018}}, {"atom": "H259", "bonds_angstrom": {"N256": 1.02}}, {"atom": "Si103", "bonds_angstrom": {"O106": 1.655, "N256": 1.86, "Si92": 2.304, "Si93": 2.31}, "bond_angles_degrees": [96.3, 100.0, 109.9, 111.3, 115.9, 121.0]}], "end": [{"atom": "N256", "bonds_angstrom": {"H258": 1.006, "H257": 1.009, "Si103": 1.695}, "bond_angles_degrees": [110.1, 120.5, 121.8]}, {"atom": "H257", "bonds_angstrom": {"N256": 1.009}}, {"atom": "H258", "bonds_angstrom": {"N256": 1.006}}, {"atom": "H259", "bonds_angstrom": {"Si90": 1.555}}, {"atom": "Si103", "bonds_angstrom": {"O106": 1.674, "N256": 1.695, "Si92": 2.308, "Si93": 2.329}, "bond_angles_degrees": [95.9, 105.0, 106.8, 114.7, 116.2, 118.4]}]}, "near_atoms_in_HSE06_angstrom": {"start": {"H259": [-0.1, 0.78, 0.29], "N256": [0.1, 1.66, 0.77], "Si90": [-0.33, -1.81, -1.11], "H257": [0.46, 1.45, 1.76], "H258": [-0.8, 2.12, 0.9], "Si98": [-2.31, -1.02, -0.14], "Si103": [1.3, 2.61, -0.3], "Si85": [1.03, -0.45, -2.52], "O109": [-2.28, -0.91, 1.54], "Si93": [2.49, 0.86, -1.21], "Si101": [1.17, -2.85, 0.41], "O107": [2.54, -1.9, 0.85], "Si89": [-3.01, 0.89, -1.33], "O233": [0.84, 1.49, 3.17], "O238": [-1.97, 1.37, 2.97], "Si92": [-0.29, 3.74, -1.53], "Al219": [-0.62, 1.15, 4.02], "O106": [2.3, 3.55, 0.62], "O110": [-4.0, 1.76, 1.54], "Si99": [-3.92, 2.51, 0.07], "O105": [-2.79, 3.66, 0.47], "Al170": [1.82, 2.86, 3.49], "Si100": [-1.74, 4.83, -0.08], "Al197": [-3.33, 2.75, 3.09], "O225": [0.95, 4.3, 3.04], "O111": [-0.83, 5.36, 1.13], "Al137": [-0.75, 4.99, 2.81], "Si104": [3.47, 4.75, 0.36]}, "top, those over 0.1 Å from the start": {"H259": [0.0, 0.0, 0.0], "N256": [0.18, 1.41, 0.69], "Si90": [-0.26, -1.53, -0.94], "H257": [0.54, 1.11, 1.6], "H258": [-0.76, 1.75, 0.88], "Si103": [1.25, 2.49, -0.21]}, "end, those over 0.1 Å from the start": {"H259": [-0.02, -0.43, 0.05], "N256": [0.03, 1.88, 0.82], "Si90": [-0.24, -1.6, -0.94], "H257": [0.3, 1.28, 1.59], "H258": [-0.85, 2.34, 1.03], "Si103": [1.21, 2.62, -0.15], "Si93": [2.42, 0.91, -1.15], "O233": [0.95, 1.37, 3.27]}}, "other_routes_in_r²SCAN": ["Its top lies 0.12 eV over the given one's, and in it Si103–N256 doesn't change as named."], "run_times": ["r²SCAN relaxation in our DFT code (255 atoms): 63 s on 16 vCPUs (AMD EPYC).", "r²SCAN single point with a search for lower states in our DFT code, 2 runs (254 to 255 atoms): 123 to 215 s each on 16 vCPUs (AMD EPYC, Intel Xeon).", "sketches of the reaction's routes from a model of springs: 4 s on 2 vCPUs (Intel Xeon).", "searches for saddles and their ends with a learned potential, and not DFT (258 atoms): 30 s on one shared H100.", "r²SCAN single point in our DFT code, 6 runs (258 atoms): 64 to 150 s each on 16 vCPUs (AMD EPYC, AMD EPYC 9755).", "r²SCAN relaxation of a reaction's end in our DFT code, 13 runs (254 to 258 atoms): 119 to 755 s each on 16 vCPUs (AMD EPYC, AMD EPYC 9755, Intel Xeon, Intel Xeon 6975P-C).", "search of the reaction's routes with the learned potential PET-MAD (258 atoms): 889 s on 16 vCPUs (AMD EPYC).", "r²SCAN relaxation of a reaction's end in our DFT code (258 atoms): 19 s on one H100.", "r²SCAN elastic band in our DFT code, 2 runs (258 atoms): 78 to 97 s each on one H100.", "r²SCAN single point with a search for lower states in our DFT code, 3 runs (258 atoms): 13 s each on one H100.", "HSE06 relaxation in our DFT code (255 atoms): 289 s on 16 vCPUs (AMD EPYC).", "HSE06 single point with a search for lower states in our DFT code (255 atoms): 433 s on 32 vCPUs (AMD EPYC).", "HSE06 relaxation of a reaction's end in our DFT code, 2 runs (258 atoms): 27 to 32 s each on one H100.", "HSE06 elastic band in our DFT code (258 atoms): 163 s on one H100.", "HSE06 single point with a search for lower states in our DFT code, 3 runs (258 atoms): 37 s each on one H100.", "HSE06 relaxation of a reaction's end in our DFT code (254 atoms): 19 s on one H200.", "HSE06 single point with a search for lower states in our DFT code (254 atoms): 30 s on one H200.", "HISS single point with a search for lower states in our DFT code, 3 runs (258 atoms): 46 to 49 s each on one H100.", "HISS single point with a search for lower states in our DFT code (255 atoms): 512 s on 32 vCPUs (AMD EPYC).", "HISS single point with a search for lower states in our DFT code (254 atoms): 47 s on one H200.", "RPBE single point with a search for lower states in our DFT code, 3 runs (258 atoms): 12 s each on one H100.", "RPBE single point with a search for lower states in our DFT code, 2 runs (254 to 255 atoms): 220 to 305 s each on 16 vCPUs (Intel Xeon).", "r²SCAN+rVV10 single point with a search for lower states in our DFT code, 3 runs (258 atoms): 13 s each on one H100.", "r²SCAN+rVV10 single point with a search for lower states in our DFT code, 2 runs (254 to 255 atoms): 162 to 202 s each on 16 vCPUs (AMD EPYC, Intel Xeon).", "LC-ωPBE single point with a search for lower states in our DFT code, 3 runs (258 atoms): 78 to 96 s each on one H100.", "LC-ωPBE single point with a search for lower states in our DFT code, 2 runs (254 to 255 atoms): 66 to 71 s each on one H200.", "r²SCAN displacements of hydrogen in our DFT code, 3 runs (258 atoms): 259 to 713 s each on 16 vCPUs (AMD EPYC, Intel Xeon)."]}